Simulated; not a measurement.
{"formula": "Be4Te3Se", "space_group": "P-4m2", "property": "surface energy and band edges", "of": {"face": "(1 1 4)", "termination": "Be4Te3Se, with Be4Te3Se at 1.96 Å beneath it as cut"}, "method": {"name": "r²SCAN on a slab, with HSE06 for the band edges that are marked so", "program": "dft", "known_error": "In our tests on ten faces, ionisation energies were on average 0.4 eV off in HSE06 and 0.8 in r²SCAN, and up to 1.1 and 1.7 too low (MgO), and seven faces' affinities 0.3 and 0.4 eV off on average, and up to 0.9 and 1.2; the surface energy is untested."}, "notes": ["The band edges are the crystal's own, and leave out the face's states in the gap.", "The cut breaks 6.9 Be–Te (2.43 Å) and 2.3 Be–Se (2.31 Å) bonds per nm², for the two new faces together.", "The slab is bare and stoichiometric. A learned potential (PET-OMat) chose its cut and starting positions, from which r²SCAN relaxed it, with its middle held. A reconstruction may have been missed.", "The remaining notes are on the crystal's structure and ground state.", "The gap in r²SCAN is typically 20 to 30% too narrow, by our tests.", "With spin–orbit coupling a gap in r²SCAN is usually too narrow, so it needn't be nearer the real one than the gap without."], "structure": {"cell": {"a": 3.92, "c": 11.049}, "sites": [["Be", "2g", 0, 0.5, 0.13], ["Be", "2g", 0, 0.5, 0.6103], ["Te", "1a", 0, 0, 0], ["Te", "2f", 0.5, 0.5, 0.2595], ["Se", "1d", 0, 0, 0.5]], "relaxed_in": "r²SCAN", "starting_structure": "a calculated one, made by putting other elements into a structure from the Materials Project or the Crystallography Open Database and relaxing it with the learned potential PET-OMat", "slab": {"atoms": 72, "thickness_A": 17.6, "surface_cell": {"a": 5.54, "b": 15.65, "gamma": 90.0}}}, "values": {"surface_energy_J_per_m2": 0.43, "ionisation_energy_eV": 5.49, "electron_affinity_eV": 3.19, "ionisation_energy_hse06_eV": 5.74, "electron_affinity_hse06_eV": 3.11, "gap_at_face_eV": 2.04, "empty_surface_states_below_conduction_bottom_eV": 0.27, "tensile_surface_stress_averaged_over_directions_N_per_m": 0.5, "outer_atoms_move_out_from_slab_middle_A": {"Be": {"least": -0.56, "greatest": -0.4}, "Te": 0.21, "Se": -0.07}}, "ground_state": {"method": "r²SCAN", "program": "dft", "energy_above_hull_meV_per_atom": 28, "magnetic_order": "none"}, "notes_on_the_results": {"notes": ["The values leave out spin–orbit coupling, which takes the crystal's gap from 2.31 to 2.03 eV, and can move both band edges."]}, "run_times": {"this_property": ["The learned potential PET-OMat, first guess at the structure, which DFT may not use (8 atoms): 11 s on 4 vCPUs (AMD EPYC).", "The learned potential PET-OMat, screening and relaxations of candidate slabs, 3 runs (at most 128 atoms): from 33 s (1 face) to 3.1 min (14 faces) on 16 vCPUs, summing to 4.2 min.", "r²SCAN relaxation in a fixed cell, 6 runs (cell with vacuum): from 18 s (32 atoms, 9 k-points, 4 steps) to 52 s (72 atoms, 6 k-points, 4 steps) on 16 vCPUs (AMD EPYC), summing to 3.2 min.", "r²SCAN relaxation in a fixed cell, 2 runs (16 atoms, 9 k-points, cell with vacuum, 8 steps): 28 to 29 s each on 4 vCPUs (AMD EPYC).", "r²SCAN single point, 4 runs (cell with vacuum): from 27 s (40 atoms, 12 k-points) to 46 s (72 atoms, 8 k-points) on 16 vCPUs (AMD EPYC), summing to 2.4 min.", "r²SCAN single point, 14 runs: from 11 s (8 atoms, 84 k-points) to 47 s (32 atoms, 16 k-points, cell with vacuum) on 4 vCPUs (AMD EPYC), summing to 6.1 min.", "r²SCAN single point with band energies, 4 runs (cell with vacuum): from 28 s (32 atoms, 16 k-points, bands at 24 k-points) to 2.2 min (72 atoms, 8 k-points, bands at 18 k-points) on 16 vCPUs (AMD EPYC), summing to 4.2 min.", "r²SCAN single point with band energies (8 atoms, 50 k-points, bands at 1 k-point): 7 s on 4 vCPUs (AMD EPYC).", "HSE06 single point with band energies (8 atoms, 50 k-points, bands at 3 k-points): 13 s on 16 vCPUs (AMD EPYC).", "HSE06 single point, 4 runs (cell with vacuum): from 88 s (16 atoms, 9 k-points) to 14 min (48 atoms, 3 k-points) on 16 vCPUs (AMD EPYC), summing to 23 min.", "Together these used 10 vCPU-hours.", "These runs were for 4 cuts of its faces together."]}}